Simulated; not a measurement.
{"formula": "ZnOs2O6", "space_group": "P4_2/mnm", "property": "magnetic ordering temperature, exchange couplings and magnons", "method": {"name": "r²SCAN linear response, with a classical Monte Carlo", "program": "The DFT code and UppASD 6.0.2", "known_error": "On insulators it came within a fifth of the measured ordering temperature for 10 of 16 in our first test, but within a quarter for only 3 of 11 in a second, where it gave 0.5 to 5 times the measured one."}, "notes": ["The spins are turned slightly, with all the electrons free to relax, and the energy is mapped on E = −Σ J e·e over pairs of unit vectors, so a positive J favours parallel spins.", "The response is on a k-mesh of 144 points, with 192 empty bands and a smearing of 0.05 eV.", "Moments on 4d and 5d elements, here Os, often shrink when they're turned far, which this model leaves out. Of the insulators on which we first tested this response against measurement, only one had such spins.", "The Curie–Weiss temperature is much rougher than an ordering temperature, and can have the wrong sign where couplings compete.", "A coupling's neighbours are the number of such pairs that an atom of its first site has, on average.", "With the same couplings, quantum spins S would have mean-field and Curie–Weiss temperatures (S + 1)/S times as large as these classical ones.", "The values leave out spin–orbit coupling.", "The remaining notes are on the crystal's structure and ground state.", "The ground state's two gaps alone don't show whether spin–orbit coupling has inverted the bands.", "The magnetic orders were compared without spin–orbit coupling, which is strong on Os, and can change which is lowest.", "r²SCAN can choose the wrong magnetic order, or give one to a crystal that really has none."], "caution": "Some of these results are doubtful; see the notes after them.", "values": {"neel_temperature_K": 729, "mean_field_temperature_K": 1060, "curie_weiss_temperature_K": -1140, "model_keeps_the_order": true, "magnon_bandwidth_meV": 285, "fastest_magnon_speed_km_per_s": 100, "slowest_magnon_speed_km_per_s": 81, "mean_spins_with_what_they_induce_μB": {"Os": 1.99}, "chief_couplings": [{"pair": "Os–Os", "distance_Å": 3.13, "neighbours": 1, "spins": "opposed", "J_meV": -86.5}, {"pair": "Os–Os", "distance_Å": 3.57, "neighbours": 4, "spins": "opposed", "J_meV": -42.7}, {"pair": "Os–Os", "distance_Å": 4.6, "neighbours": 4, "spins": "parallel", "J_meV": 2.7}, {"pair": "Os–Os", "distance_Å": 5.57, "neighbours": 4, "spins": "opposed", "J_meV": -2.1}, {"pair": "Os–Os", "distance_Å": 5.64, "neighbours": 4, "spins": "parallel", "J_meV": -2.0}, {"pair": "Os–Os", "distance_Å": 5.64, "neighbours": 4, "spins": "parallel", "J_meV": -1.5}, {"pair": "Os–Os", "distance_Å": 6.07, "neighbours": 1, "spins": "opposed", "J_meV": -12.3}]}, "structure": {"cell": {"a": 4.603, "c": 9.201}, "sites": [["Zn", "2a", 0, 0, 0], ["Os", "4e", 0, 0, 0.3297], ["O", "4f", 0.3177, 0.3177, 0], ["O", "8j", 0.2982, 0.2982, 0.3238]], "relaxed_in": "r²SCAN", "starting_structure": "a guess, made by putting other elements into another crystal's structure, and relaxing or resizing it with learned potentials"}, "ground_state": {"method": "r²SCAN", "program": "dft", "energy_above_hull_meV_per_atom": 0, "magnetic_order": "antiferromagnetic"}, "notes_on_the_results": {"notes": ["With all its spins parallel, the crystal lies 93 meV per spin above this order in r²SCAN, which is far less than in the model. So its spins don't follow the model, and none of these values can be relied on.", "In this calculation it is an insulator, with a gap of 0.23 eV. That is judged on a k-mesh, between whose points so narrow a gap may close.", "All of one atom's couplings add up to: Os +273 meV. In such a sum each counts as positive where it favours this order. The model fades them out between 7 and 14 Å, and each sum is of the faded ones, though the chief couplings are given whole. In the model, parallel spins lie 283 meV per spin above this order, with the structure held.", "In the model this order is stable against every small turn, so no spiral, canting or other order lies lower.", "The magnons are from linear spin-wave theory without anisotropy. The highest magnons lie above this calculation's gap of about 0.23 eV, though the theory assumes that they lie far below the electrons' own excitations. So their bandwidth may be far too high.", "The remaining notes are on the crystal's structure and ground state.", "Against the structure on which the magnetic orders were first compared, the lowest one's relaxation strains the crystal by up to 1.2%.", "Without a U, the gap in r²SCAN of a compound with moments on an open d shell can be several times too narrow."]}, "run_times": {"this_property": ["r²SCAN single point (18 atoms, 64 k-points, spin-polarised, light settings): 17 s on 4 vCPUs (Intel Xeon).", "r²SCAN single point with exchange couplings (18 atoms, 144 k-points, spin-polarised): 8.8 min on 16 vCPUs (Intel Xeon).", "UppASD, classical Heisenberg Monte Carlo temperature scan with the model's ground state and spin waves (4 spins and 466 couplings per cell, supercells of some thousands of spins): 19 s on 16 vCPUs (AMD EPYC).", "Together these used 2.5 vCPU-hours."]}}